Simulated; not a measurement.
{"formula": "Co4RhAl5", "space_group": "P4/mmm", "property": "magnetic ordering temperature, exchange couplings and magnons", "method": {"name": "r²SCAN linear response, with a classical Monte Carlo", "program": "The DFT code and UppASD 6.0.2"}, "notes": ["The spins are turned slightly, with all the electrons free to relax, and the energy is mapped on E = −Σ J e·e over pairs of unit vectors, so a positive J favours parallel spins.", "The model leaves out anisotropy, which can hold a collinear order against a small gain.", "The Curie–Weiss temperature is much rougher than an ordering temperature, and can have the wrong sign where couplings compete.", "A coupling's neighbours are the number of such pairs that an atom of its first site has, on average.", "An element's sites are numbered as they come in the structure.", "The remaining notes are on the crystal's structure and ground state.", "r²SCAN puts the magnetic metals Cr, Fe and Co too low in energy beside many of their compounds, so one that has been made can seem unstable, most of all where that element is among its competing phases.", "r²SCAN can give a metal moments that are too large, or that the real one lacks, and can choose the wrong order."], "caution": "Some of these results are doubtful; see the notes after them.", "values": {"neel_temperature_K": null, "mean_field_temperature_K": null, "curie_weiss_temperature_K": -46, "model_keeps_the_order": false, "magnon_bandwidth_meV": null, "mean_spins_with_what_they_induce_μB": {"Co1": 0.37, "Co2": 0.44}, "chief_couplings": [{"pair": "Co1–Co2", "distance_Å": 2.78, "neighbours": 1, "spins": "opposed", "J_meV": 1.79}, {"pair": "Co1–Co2", "distance_Å": 4.0, "neighbours": 4, "spins": "opposed", "J_meV": -5.34}, {"pair": "Co1–Co2", "distance_Å": 9.52, "neighbours": 8, "spins": "opposed", "J_meV": -0.11}, {"pair": "Co1–Co2", "distance_Å": 9.52, "neighbours": 4, "spins": "opposed", "J_meV": -0.07}, {"pair": "Co2–Co2", "distance_Å": 2.78, "neighbours": 1, "spins": "opposed", "J_meV": 0.73}, {"pair": "Co2–Co2", "distance_Å": 2.88, "neighbours": 4, "spins": "parallel", "J_meV": 1.76}, {"pair": "Co2–Co2", "distance_Å": 4.01, "neighbours": 4, "spins": "opposed", "J_meV": -4.97}, {"pair": "Co2–Co2", "distance_Å": 4.07, "neighbours": 4, "spins": "parallel", "J_meV": -4.42}, {"pair": "Co2–Co2", "distance_Å": 5.76, "neighbours": 4, "spins": "parallel", "J_meV": 6.51}, {"pair": "Co1–Co1", "distance_Å": 2.88, "neighbours": 4, "spins": "parallel", "J_meV": 2.94}, {"pair": "Co1–Co1", "distance_Å": 4.07, "neighbours": 4, "spins": "parallel", "J_meV": -4.0}, {"pair": "Co1–Co1", "distance_Å": 5.76, "neighbours": 4, "spins": "parallel", "J_meV": 6.77}, {"pair": "Co1–Co1", "distance_Å": 8.64, "neighbours": 4, "spins": "parallel", "J_meV": 2.25}]}, "structure": {"cell": {"a": 2.88, "c": 14.176}, "sites": [["Co", "2g", 0, 0, 0.2057], ["Co", "2g", 0, 0, 0.4018], ["Rh", "1a", 0, 0, 0], ["Al", "1d", 0.5, 0.5, 0.5], ["Al", "2h", 0.5, 0.5, 0.109], ["Al", "2h", 0.5, 0.5, 0.3041]], "relaxed_in": "r²SCAN", "starting_structure": "a calculated one from the Alexandria database"}, "ground_state": {"method": "r²SCAN", "program": "dft", "energy_above_hull_meV_per_atom": 8, "magnetic_order": "antiferromagnetic"}, "notes_on_the_results": {"notes": ["In this calculation it is a metal.", "All of one atom's couplings add up to: Co1 +42.4, Co2 +52.1 meV. In such a sum each counts as positive where it favours this order. The model fades them out between 12 and 24 Å, and each sum is of the faded ones, though the chief couplings are given whole. In the model, parallel spins lie 28 meV per spin above this order, with the structure held.", "Cooled in UppASD, the model ends in another collinear order, 8.1 meV per spin below this order. That gain is 25.6% of the cooled state's energy. In that state the Co1–Co2 pairs at 4.00 Å that are opposed in this order have a mean cosine of 0.00, and the Co2–Co2 pairs at 4.07 Å that are parallel in this order have a mean cosine of −1.00.", "In a classical Monte Carlo (UppASD) the cooled state orders at 181 K, against 247 K in mean field. Since that state isn't the collinear order that was calculated, neither of its temperatures is given as a value. Couplings from small turns may not hold so far from the calculated order, so they suggest only that turning some spins would lower it. In one direction its order has next to no stiffness, since its layers or chains are hardly coupled or since couplings cancel, and a lone layer or chain of such spins never quite orders. So the Monte Carlo's figure is only an estimate: the temperature at which the order spreads across the finite sample that was simulated, or across one of its layers. Whether and where the real crystal orders would depend on its anisotropy and on quantum fluctuations, which are left out.", "The response is on a k-mesh of 450 points, with a smearing of 0.1 eV.", "A metal's distant couplings converge slowly. In our test on 142 metals of up to 16 atoms, by the force theorem, a k-mesh 1.5 times as fine, with the couplings faded out by 36 Å, changed the mean-field temperature by a median 1%. It changed those stiffnesses and magnon speeds that we would give as values by a median 3%, and one in ten by over 14%, and it reversed the order's stability against small turns in 9 of the metals."]}, "run_times": {"this_property": ["r²SCAN single point (20 atoms, 98 k-points, spin-polarised, light settings): 17 s on 4 vCPUs (AMD EPYC).", "r²SCAN single point with exchange couplings (20 atoms, 450 k-points, spin-polarised): 26 min on 16 vCPUs (Intel Xeon).", "UppASD, classical Heisenberg Monte Carlo temperature scan with the model's ground state (8 spins and 8,034 couplings per cell, supercells of some thousands of spins): 21 min on 4 vCPUs (Intel Xeon).", "Together these used 8.4 vCPU-hours."]}}